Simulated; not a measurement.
{"formula": "Na2PuSe3", "space_group": "C2/m", "property": "Bader charges", "method": {"name": "r²SCAN+rVV10, with Bader's analysis of the density", "program": "our DFT code", "known_error": "In our tests on over 100 crystals, our DFT code's and VASP's mean charges of an element differed by 0.01 e in the median, and by about 0.3 e at most, in perchlorates, where our DFT code's match a calculation with all the electrons."}, "notes": ["A Bader charge is not an oxidation state: in a salt it's usually smaller, and in an alloy it also counts how the atoms share the space.", "Our own script averages the atoms' charges, and gives any maximum of the density on a bond between two like atoms of a non-metal or metalloid to those atoms.", "The values leave out spin–orbit coupling.", "The remaining notes are on the crystal's structure and ground state.", "A partly filled 5f shell has several states in r²SCAN, and a calculation can end in one that is up to 0.1 eV per atom above the lowest, with another gap and another ranking of the magnetic orders.", "r²SCAN puts the filled 5f levels of plutonium too high and the empty ones too low, so the real gap may be much wider than r²SCAN's.", "With spin–orbit coupling a gap in r²SCAN+rVV10 is usually too narrow, so it needn't be nearer the real one than the gap without.", "r²SCAN+rVV10 can choose the wrong magnetic order, or give one to a crystal that really has none."], "caution": "The crystal's structure or ground state is in some doubt; see the notes after the results.", "values": {"mean_charges_e": {"Na": 0.86, "Pu": 1.84, "Se": -1.18}, "mean_basin_volumes_Å3": {"Na": 9.6, "Pu": 19.9, "Se": 38.0}}, "structure": {"cell": {"a": 7.183, "b": 12.602, "c": 7.195, "beta": 109.87}, "sites": [["Na", "2a", 0, 0, 0], ["Na", "2d", 0, 0.5, 0.5], ["Na", "4g", 0, 0.3403, 0], ["Pu", "4h", 0, 0.167, 0.5], ["Se", "4i", 0.226, 0, 0.7333], ["Se", "8j", 0.2461, 0.1767, 0.2671]], "relaxed_in": "r²SCAN+rVV10", "starting_structure": "a calculated one from the Alexandria database"}, "ground_state": {"method": "r²SCAN+rVV10", "program": "our DFT code", "energy_above_hull_meV_per_atom": 0, "magnetic_order": "antiferromagnetic", "kind_of_order_is_decided_in_this_method": false}, "notes_on_the_results": {"notes": ["The remaining notes are on the crystal's structure and ground state.", "The ground state's moments on plutonium are the spins alone, without the orbital moments that spin–orbit coupling brings. The real moments on plutonium, and their order, may be quite different, or they may vanish.", "The magnetic order is undecided, since the lowest states are too close to rank with confidence.", "The gap depends on the order: in r²SCAN+rVV10 and on the same k-points, another state, with a net moment of 4.0 μB per formula unit, has a gap that is 0.08 eV narrower.", "The ground state's band edges weren't searched for again with spin–orbit coupling, so its gap with that may be too wide."]}, "run_times": {"this_property": ["Our DFT code, r²SCAN+rVV10 single point with Bader charges (24 atoms, 80 k-points, spin-polarised): 4.9 min on 16 vCPUs (AMD EPYC)."]}}